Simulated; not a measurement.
{"formula": "C12H12N4", "space_group": "C2/c", "property": "refractive index and optical absorption", "method": {"name": "r²SCAN+rVV10 by independent particles, moved to HSE06's gap, without excitons, local fields, phonons or spin–orbit coupling", "program": "dft", "known_error": "In our tests on three crystals of molecules or rare-gas atoms the refractive index was 6 to 9% too high, partly because their relaxed cells are denser than the measured ones."}, "notes": ["Local fields, which are strong in a molecule or a molecular ion, would lower the index most along its bonds, and can halve the birefringence.", "The onsets rest on HSE06's gap, which is too narrow in such crystals, and leave out excitons, which lower a real edge and so take back much of that error, or reverse it. In our two tests, that gap lay 0.3 and 0.4 eV above the measured edge of absorption.", "Coordinates of k are in the reciprocal axes of the conventional cell."], "caution": "The crystal's structure or ground state is in some doubt; see the notes after the results.", "values": {"refractive_index_at_long_wavelengths": 2.09, "electronic_permittivity": 4.38, "refractive_index_at_589_nm": 2.58, "refractive_index_at_589_nm_by_polarisation": {"at 9° from c": 1.84, "along b": 2.41, "nearly perpendicular to the bc plane": 3.38}, "birefringence_at_long_wavelengths": 0.701, "birefringence_at_589_nm": 1.542, "abbe_number": null, "onset_of_direct_absorption_at_1_per_μm_eV": 1.88, "onset_above_band_gap_eV": 0.01, "onset_of_direct_absorption_at_10_per_μm_eV": 2.29, "direct_absorption_at_589_nm_per_μm": 6.3, "efficiency_of_an_ideal_solar_cell_0.5_μm_thick_by_direct_absorption_percent": 25.2}, "structure": {"cell": {"a": 22.104, "b": 5.761, "c": 8.047, "beta": 105.94}, "sites": [["C", "8f", 0.0726, 0.1416, 0.0843], ["C", "8f", 0.0981, 0.356, 0.0478], ["C", "8f", 0.1087, -0.0044, 0.2135], ["C", "8f", 0.1594, 0.416, 0.1429], ["C", "8f", 0.1688, 0.0588, 0.3069], ["C", "8f", 0.1938, 0.2706, 0.2706], ["H", "8f", 0.0172, 0.4642, 0.8816], ["H", "8f", 0.0773, 0.3369, 0.4184], ["H", "8f", 0.0882, 0.1672, 0.7382], ["H", "8f", 0.1786, 0.4197, 0.6161], ["H", "8f", 0.1961, 0.0552, 0.9071], ["H", "8f", 0.2407, 0.3236, 0.3432], ["N", "8f", 0.0117, 0.0958, 0.9849], ["N", "8f", 0.0639, 0.4956, 0.9192]], "relaxed_in": "r²SCAN+rVV10", "starting_structure": "a measured one from the Crystallography Open Database"}, "ground_state": {"method": "r²SCAN+rVV10", "program": "dft", "energy_above_hull_meV_per_atom": 211, "magnetic_order": "none"}, "notes_on_the_results": {"notes": ["Every transition is moved up by 0.62 eV, which makes the least direct gap 1.88 eV, as in HSE06. That is also its band gap.", "The transition across r²SCAN+rVV10's least direct gap, at the zone-boundary point k = (1, 0, 0), is weak: its Kane energy 2|p|²/m is 0.56 eV, as a mean over polarisations. No transition at that point up to 3.0 eV higher has a mean Kane energy of 1 eV.", "Some polarisation reaches 1 per μm at 1.88 eV, and at 2.26 eV all of them do, a spread of 0.38 eV. The first polarisation lies along b and the last at 9° from c, 90° apart.", "Up to 9 eV, the mean ε₂, smoothed by 0.1 eV, has 5 peaks, of which the lowest in energy and the most prominent are 7.3 at 2.4 eV, 2.0 at 3.7 eV, 3.9 at 5.9 eV and 2.8 at 6.8 eV.", "Light of 589 nm lies above the direct gap, so the index there is the real part of a complex one, which we haven't tested and which can change fast with the wavelength. The mean index doesn't rise from 656 nm to 486, where it is 2.75 and 1.93, so it has no Abbe number.", "Sunlight (AM1.5G) offers 17.5 mA/cm² above the band gap of 1.88 eV, of which a film 500 nm thick on a mirror, with no reflection at its front, absorbs 17.3. With only the radiative loss of a perfect absorber with that gap, a film's efficiency would be 25.2%.", "The remaining notes are on the crystal's structure and ground state.", "In our tests on crystals of molecules, so narrow a gap in r²SCAN+rVV10 was typically 25 to 40% narrower than HSE06's, which may itself be too narrow."]}, "run_times": {"this_property": ["HSE06 single point with band energies (56 atoms, 36 k-points, bands at 3 k-points): 13 s on 32 vCPUs (AMD EPYC).", "r²SCAN+rVV10 single point with independent-particle optics (56 atoms, 36 k-points, 206 bands, k·p interpolation between the k-points): 34 s on 16 vCPUs (Intel Xeon).", "r²SCAN+rVV10 single point with independent-particle optics (56 atoms, 36 k-points, 1 k-point for the optics, 66 empty bands): 31 s on 16 vCPUs (Intel Xeon).", "Together these used 24 vCPU-minutes."]}}